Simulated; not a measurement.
{"formula": "Cu3PSe3S", "space_group": "Cm", "property": "point defect", "of": {"defect": "Se vacancy", "site": ["Se", "4b", 0.1388, 0.2603, 0.2568]}, "method": {"name": "r²SCAN supercell at one k-point, searched from several starting structures in PBEsol, corrected for its size, and set against HSE06's band edges", "program": "VASP 6.6.1, with our DFT code for the band edges and the permittivity, and pydefect 0.10.1 for the correction", "known_error": "Seven anion vacancies' levels were 0.6 eV from measured ones on average; formation energies were 0.5 eV off for Schottky and Frenkel pairs, nearly all in halides, and a like calculation of neutral oxygen vacancies was 0.8 eV off."}, "notes": ["The remaining notes are on the crystal's structure and ground state.", "r²SCAN puts Cu's and Ag's filled d levels too high, so such a compound's gap is typically 0.6 to 1.1 eV too narrow, and can close."], "caution": "Some of these results are doubtful; see the notes after them.", "structure": {"cell": {"a": 7.631, "b": 7.695, "c": 6.525, "beta": 125.21}, "sites": [["Cu", "2a", 0, 0, 0], ["Cu", "4b", 0.0215, 0.2646, 0.5257], ["P", "2a", 0.5215, 0, 0.0083], ["Se", "2a", 0.1551, 0, 0.7593], ["Se", "4b", 0.1388, 0.2603, 0.2568], ["S", "2a", 0.6315, 0, 0.7748]], "relaxed_in": "r²SCAN", "starting_structure": "a calculated one from the Open Quantum Materials Database"}, "values": {"host_band_gap_eV": 1.13, "stable_charges": [0], "further_charges_may_be_stable": true, "transition_levels": [], "formation_energy_with_fermi_level_at_valence_band_top_eV": {"0": 1.15}, "formation_energy_with_fermi_level_in_mid_gap_eV": 1.15, "growth_for_these_energies": {"favours_the_defect": "most", "chemical_potentials_from_elements_at_0_K_eV": {"Se": -0.25}, "in_equilibrium_with": ["the phases into which the crystal would decompose, in its place", "solid Cu₃PSe₄ from the Materials Project", "solid CuP₂ from the Materials Project", "solid CuSe from our own calculations"]}, "opposite_growth": {"chemical_potentials_from_elements_at_0_K_eV": {"Se": 0.0}, "in_equilibrium_with": ["the phases into which the crystal would decompose, in its place", "elemental Se"], "adds_to_formation_energy_eV": 0.25}}, "ground_state": {"method": "r²SCAN", "program": "our DFT code", "energy_above_hull_meV_per_atom": 11, "magnetic_order": "none"}, "notes_on_the_results": {"notes": ["Charges from +2 to 0 were calculated, in a supercell of 48 atoms whose images lie 10.1 Å apart. There, at one mean-value k-point, away from Γ, VASP relaxed seven defect structures with PBEsol, and then, with r²SCAN, the best at each charge that the defect held. A relaxation stops, often at its first step in the second functional, once it is predicted to gain under 4 meV more in the first or 8 meV in the second, and that gain is counted. One that runs out of steps may have up to 50 meV left. The size correction (after Kumagai and Oba) uses a static permittivity of 12.4 to 13.0 by axis, from our DFT code's perturbation theory with r²SCAN. That functional gives this crystal a direct gap of only 0.52 eV, so the permittivity is a rough one, from a coarse k-mesh that avoids the points of high symmetry. Of two sites it is on the one that is lowest at a charge of +2, by 0.16 eV in PBEsol. Its other charges were started only there, and on another site its levels may differ.", "Aligned by the mean electrostatic potential, HSE06's valence-band top lies 0.55 eV below r²SCAN's, and its conduction-band bottom 0.15 eV above r²SCAN's, whose gap is 0.43 eV with the supercell's settings. Unless it is said below, a deep level stays put while those edges move, so its depth changes by that edge's shift.", "The defect is neutral at every Fermi level, with no level in the gap.", "At a charge of 0, its nearest P (at first 2.27 Å away) moves about 0.25 Å inwards, and its 3 nearest Cu (at first 2.39 to 2.43 Å away) move about 0.55 Å outwards.", "These energies put the crystal 9 meV per atom above its competing phases of other formulas, which is within the functional's error, so it is taken as level with them, which narrows the chemical potentials' range or fixes them.", "No run was made at a negative charge, since the search stops where PBEsol shows no level of the defect's own for more electrons, so such a state isn't ruled out.", "The remaining notes are on the crystal's structure and ground state.", "The crystal lies 11 meV per atom above another structure of this formula, one from our own calculations in space group Pmn2_1."]}, "run_times": {"this_property": ["Our DFT code, r²SCAN single point (8 atoms, 60 k-points): 7 s on 4 vCPUs (Intel Xeon 6975P-C).", "Our DFT code, HSE06 single point with band energies (8 atoms, 100 k-points, bands at 3 k-points): 86 s on 16 vCPUs (AMD EPYC).", "Our DFT code, r²SCAN single point with band energies (8 atoms, 128 k-points, bands at 4 k-points): 14 s on 4 vCPUs (AMD EPYC).", "Our DFT code, r²SCAN DFPT permittivity and Born charges with their ground state (8 atoms, 60 k-points): 2.8 min on 16 vCPUs (AMD EPYC).", "Our DFT code, r²SCAN DFPT Γ-point phonons with their ground state (8 atoms, 60 k-points): 11 min on 16 vCPUs (AMD EPYC).", "pydefect, finite-size charge corrections, 4 runs: 2 s each on 4 vCPUs (AMD EPYC), summing to 8 s.", "Its runs, timed or not, include those on the perfect crystal, and any on an element, but not those behind its hull of competing phases."]}}